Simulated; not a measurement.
{"formula": "ZnHf4N3", "space_group": "P6_3/mmc", "property": "optical response and colour of a metal", "method": {"name": "r²SCAN", "program": "dft", "known_error": "In our tests on 21 metals, its reflectance near 633 nm missed the measured one by 4 percentage points in the median, but by 19 to 28 in copper, TiN and AuAl₂, and in an earlier test by 38 in VN."}, "notes": ["The spectrum is that of independent particles, without local fields or spin–orbit coupling. The free electrons' damping isn't calculated, but taken as 0.1 eV. The transitions between bands are smeared by 0.1 eV, and their lifetimes, which would smooth peaks and dips, are left out.", "A reflectance is a flat surface's at normal incidence, and the colour is that of its mirror reflection in daylight. They and ε are means over polarisations. The film is free-standing and has that mean ε, and the sunlight is AM1.5G. The sphere is far smaller than the wavelength, and a value for a range is a mean over photon energy. The dip is the lowest clear local minimum from 390 to 750 nm, and its place is only rough.", "The lowest plasmon is taken as the first energy at which ε₁ rises through zero with an ε₂ under 2, or under 5 if that zero is sharp. The strongest peak of energy loss can lie far higher. Over 8 eV ε₁ often grazes zero, so the plasmon can be many eV wide, and another zero could have counted. Its energy hasn't been tested against measurement."], "structure": {"cell": {"a": 3.207, "c": 24.288}, "sites": [["Zn", "2c", "1/3", "2/3", 0.25], ["Hf", "4e", 0, 0, 0.1591], ["Hf", "4f", "1/3", "2/3", 0.0555], ["N", "2a", 0, 0, 0], ["N", "4f", "1/3", "2/3", 0.6069]], "relaxed_in": "r²SCAN", "starting_structure": "a calculated one from the Open Quantum Materials Database"}, "values": {"unscreened_plasma_energy_of_free_electrons_eV": 3.27, "least_unscreened_plasma_energy_over_polarisations_eV": 2.97, "polarisation_of_plasmon_and_onset": "across c", "lowest_plasmon_eV": 15.44, "interband_onset_eV": null, "reflectance_percent": {"450 nm": 61, "550 nm": 59, "633 nm": 60, "650 nm": 61}, "permittivity_at_633_nm": {"ε1": -5.6, "ε2": 18}, "dip_in_reflectance": {"wavelength_nm": 510, "reflectance_percent": 57}, "interband_ε2": {"0.5 eV": 54, "0.75 eV": 55, "1 eV": 54, "1.25 eV": 42, "1.5 eV": 28, "2 eV": 18, "3 eV": 7.2, "5 eV": 4.2}, "plasmonic_quality_−ε1/ε2_at_633_nm": 0.31, "colour_CIELAB": {"L*": 81, "a*": 2, "b*": -1, "C*": 2}, "sunlight_absorbed_by_an_opaque_piece_percent": 37, "daylight_through_a_10_nm_film_percent": 25, "width_of_hyperbolic_range_eV": 0.0, "absorption_of_a_small_sphere_in_water_um2_per_um3": {"400 to 700 nm": 21, "700 to 1350 nm": 3.9}, "mean_interband_ε2_from_800_to_2500_nm": 47}, "ground_state": {"method": "r²SCAN", "program": "dft", "energy_above_hull_meV_per_atom": 62, "magnetic_order": "none"}, "notes_on_the_results": {"notes": ["The free electrons' plasma energy is 3.27 eV (3.4 across c and 3.0 along c). The plasmon is given for light polarised across c, where the crystal conducts best. That polarisation's ε₁ first rises through zero at 0.52 eV, but with an ε₂ of 59 that is too damped to count as a plasmon. The lowest zero that is sharp, or has little loss, is the plasmon at 15.44 eV.", "For light polarised across c, the ε₂ of the transitions between bands is already over 1 at 0.3 eV, the lowest energy that is looked at, so no onset is given. A clear window, in which it stays under 1 just above the plasmon, is looked for only where the plasmon lies under 5 eV.", "At 633 nm, depending on the polarisation, it reflects 62% across c and 56% along c, a contrast of 6 points.", "Between 0.5 and 5 eV, a small sphere of it in water absorbs with its most prominent peak at 3.51 eV, where its cross-section for each volume is 65 μm² per μm³ and ε is −2.3 + 4.6i for the polarisation that absorbs most. The sphere's plasmon needs ε₁ near −3.5 and a small ε₂.", "From 0.99 eV to 1.67 eV, ε₁ is negative for one polarisation and positive for another, and that is the widest of several such stretches. But to count as hyperbolic it has to be larger in size than ε₂ in both, and no such range is 0.05 eV wide. Within that stretch it comes nearest at 1.24 eV, where ε is −23 + 49i across c and 10 + 32i along c."]}, "run_times": {"this_property": ["r²SCAN single point with independent-particle optics (16 atoms, 392 k-points, 240 bands, k·p interpolation between the k-points): 4.3 min on 4 vCPUs (AMD EPYC)."]}}